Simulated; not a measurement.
{"compound": "Zr(C13H15)(C7H7)", "formula": "C20H22Zr", "g_per_mol": 353.6, "ligands_with_charges_guessed_from_their_bond_lengths": {"C13H15": "CC(C)(C)[c-]1ccc2ccccc21, bound by 5 C", "C7H7": "C1=CC=C[CH-]C=C1, bound by 7 C"}, "crystal": "The start is a measured structure (at 150 K, Bauer et al., 2014, doi:10.1039/c4dt01581a; COD 7032574). As it's used here, it's in P2_1/c and is made of molecules, with 4 C20H22Zr in a primitive cell.", "method": "Plane-wave PAW DFT in VASP 6.6.1, at 520 eV, without spin–orbit coupling. rev-vdW-DF2 relaxed the crystal, with its cell and in its starting symmetry unless a mode at Γ proved clearly unstable, and the free molecule. r²SCAN-D4, r²SCAN+rVV10 and, in all but the dearest crystals, PBE0-D4 are single points on those structures. The compound is taken to stay this crystal and to evaporate whole: melting, other crystal forms, the loss of a ligand and decomposition weren't calculated, so a value doesn't show that it can be sublimed. Each molecule is in a cube that keeps it over 9 Å from its images, with a dipole correction. The crystal's k-mesh is 2×2×2 for its energies, in a primitive cell of 11.3×11.7×12.1 Å, and repeats over at least 10.5 Å for its relaxation. PBE0's exact exchange is cut off at 7 Å in both phases. No larger or smaller molecule was tried in the vapour. Its vibrations weren't calculated, so it has no vapour pressure, and the crystal's stability is untested.", "known_errors": ["In a check against measurements, rev-vdW-DF2 met our marks for enthalpies and temperatures, but missed our mark for changes between like compounds. They're mostly halides, carbonyls, cyclopentadienyls and β-diketonates, with no amide or alkoxide. Some vibrations, single points and gases' shapes were redone after its first scores.", "On 69 measured crystals the enthalpy's mean error was 13% in rev-vdW-DF2, 13% in r²SCAN-D4, 19% in r²SCAN+rVV10 and 11% in PBE0-D4, with biases of +8%, +3%, +17% and +3%. Part of that is the measurements', as two of one compound differ by 13% on average, in the 39 that have several. In rev-vdW-DF2 the change between 92 like pairs was off by 14 kJ/mol (81% of its mean size), with the right sign in 40 of the 53 changes of 10 kJ/mol or more.", "On 29, the kelvins at which a measured pressure is reached were off by 8%, 12%, 8% and 12%, in that order of methods, and the pressures by a mean 1.0, 1.6, 1.0 and 1.7 powers of ten. For the 16 metal-organics, hypothetical packings included, log10 of the calculated pressure over the measured one averaged +1.2, +1.9, +0.1 and +2.4, and 9 M(acac)3's entropies of sublimation were 12 to 20% too high, which r²SCAN+rVV10's high enthalpies offset.", "Hypothetical packings were off by 24% in 25 enthalpies and 15% in 6 temperatures, in rev-vdW-DF2. The worst temperature, ZrBr4's, was off by -44%.", "A second DFT program, our DFT code, repeated 44 early crystals' static energies on the same structures. It differed by a mean 1.5% in r²SCAN+rVV10, but was always lower in rev-vdW-DF2: by 4 to 7% for compounds with carbon, and by up to 18% for halides.", "In small crystals, 680 eV (six tested) or finer grids (five) moved the static energies by 0.6% at most. Another 3 Å on the least vacuum and the mesh's least repeat (eleven) moved them by up to 0.3%, or 2% in SbI3. A larger cell for the vibrations moved six crystals' entropies by up to 1.6%, and their lowest optical modes by up to 7%, but in 39 whose first cell had forces of over 0.04 eV/Å it moved the entropy by up to 6%, and in 17 of those a low mode by 10 to 58%. ", "For a random 30 early molecules of over 35 atoms, a longer search of the gas's shapes, from another seed, gained at most 0.6 kJ/mol (0.3% of the static energy). "], "spin": {"net_unpaired_electrons": "0", "about": "The lowest that was found in r²SCAN, for the molecule in its starting shape. It's held in both phases, with the crystal's molecules parallel.", "others_in_kJ_per_mol_above_it": {"2": 173}}, "sublimation": [{"change": "Zr(C13H15)(C7H7), crystal → Zr(C13H15)(C7H7), gas", "static_energy_kJ_per_mol": {"rev-vdW-DF2": 131.2, "r²SCAN-D4": 117.1, "r²SCAN+rVV10": 137.9, "PBE0-D4": 112.8, "range": "25.1 kJ/mol, 20% of their mean size"}, "enthalpy_at_298_K_kJ_per_mol_guessed_as_2RT_less": {"rev-vdW-DF2": 126.3, "r²SCAN-D4": 112.2, "r²SCAN+rVV10": 133.0, "PBE0-D4": 107.9, "range": "25.1 kJ/mol, 21% of their mean size"}}], "parts_of_the_first_static_energy_kJ_per_mol": {"parting_the_rigid_molecules_in_rev-vdW-DF2": 134.5, "their_relaxing_in_the_gas_in_rev-vdW-DF2": -3.2, "the_D4_term_of_r²SCAN-D4": 73.2, "the_D4_term_of_PBE0-D4": 119.7}, "in_rev-vdW-DF2": {"mean_bonds_Å": {"measured": {"Zr–C": 2.408}, "relaxed_crystal": {"Zr–C": 2.418}, "gas": {"Zr–C": 2.42}}, "crystal": {"density_g_per_cm3": 1.492, "short_contacts_between_molecules_Å": {"C···H": 2.63, "H···H": 2.17, "C···C": 3.39}, "space_group": "P2_1/c", "hall_symbol": "-P 2ybc", "cell_Å_and_degrees": [12.121, 11.282, 11.72, 90.0, 100.872, 90.0], "fractional_sites": "Zr 0.7256 0.4447 0.3522; C 0.9289 0.4496 0.1018; C 0.9786 0.5432 0.1751; C 0.8153 0.4275 0.0863; C 0.9160 0.6146 0.2343; C 0.7419 0.8668 0.2859; C 0.8161 0.7380 0.4586; C 0.6109 0.7723 0.4003; C 0.7198 0.7546 0.3535; C 0.6580 0.3662 0.5128; C 0.7701 0.4073 0.5551; C 0.6178 0.2929 0.4137; C 0.8695 0.3882 0.5082; C 0.6806 0.2439 0.3327; C 0.8815 0.3225 0.4067; C 0.7974 0.2576 0.3291; C 0.6303 0.4955 0.1481; C 0.6076 0.5889 0.2214; C 0.7481 0.4987 0.1460; C 0.7981 0.5941 0.2223; C 0.7096 0.6486 0.2718; H 0.9813 0.3959 0.0555; H 0.0684 0.5606 0.1824; H 0.7764 0.3567 0.0289; H 0.9568 0.6877 0.2873; H 0.8204 0.8584 0.2519; H 0.7490 0.9455 0.3430; H 0.6723 0.8816 0.2116; H 0.8979 0.7248 0.4332; H 0.8000 0.6606 0.5112; H 0.8228 0.8167 0.5150; H 0.5388 0.7913 0.3301; H 0.6208 0.8474 0.4616; H 0.5908 0.6929 0.4477; H 0.5936 0.4014 0.5576; H 0.7790 0.4701 0.6271; H 0.5270 0.2783 0.3938; H 0.9433 0.4385 0.5499; H 0.6316 0.1998 0.2567; H 0.9631 0.3295 0.3802; H 0.8224 0.2247 0.2500; H 0.5694 0.4349 0.0989; H 0.5249 0.6083 0.2403"}, "gas": {"Zr(C13H15)(C7H7)": {"search": "The learned potential OrbMol-v2 relaxed 48 shaken starts, with any groups turned, and no other isomer tried. DFT relaxed the shape that it has in the crystal's start, and the potential's lowest. They ended within 0.3 kJ/mol. One ring was then turned halfway to its next atom and it was relaxed again, which gained under 0.3 kJ/mol, if anything.", "ligand_atoms_at_bonding_distance": "Zr has 12 C", "dipole_D": 2.32, "structure_Å": "Zr -0.763 -0.242 -0.269; C 1.615 3.074 -1.352; C 2.616 2.070 -1.242; C 0.483 3.032 -0.569; C 2.495 1.026 -0.350; C 0.931 -1.857 3.196; C 3.020 -0.547 2.782; C 2.138 -2.138 1.037; C 1.745 -1.117 2.124; C -0.364 -1.343 -2.315; C -0.853 -0.025 -2.587; C -0.892 -2.317 -1.412; C -2.001 0.630 -2.039; C -2.020 -2.214 -0.540; C -2.925 0.142 -1.059; C -2.931 -1.118 -0.383; C -0.699 1.693 1.328; C -0.294 0.547 2.059; C 0.330 1.983 0.375; C 1.353 0.955 0.501; C 0.940 0.039 1.543; H 1.752 3.887 -2.068; H 3.502 2.132 -1.877; H -0.288 3.803 -0.653; H 3.288 0.280 -0.282; H 0.675 -1.197 4.039; H 1.519 -2.698 3.595; H -0.004 -2.267 2.779; H 2.757 0.170 3.576; H 3.653 -0.022 2.052; H 3.615 -1.359 3.232; H 1.239 -2.592 0.587; H 2.743 -2.947 1.478; H 2.725 -1.683 0.228; H 0.589 -1.599 -2.782; H -0.219 0.592 -3.228; H -0.289 -3.219 -1.292; H -2.121 1.678 -2.318; H -2.166 -3.051 0.146; H -3.658 0.869 -0.703; H -3.673 -1.230 0.409; H -1.601 2.278 1.498; H -0.867 0.095 2.866"}}}, "run_times": ["r²SCAN single point on a molecule, to choose its spin, in VASP, 2 runs (43 atoms): 61 to 172 s each on 16 vCPUs (AMD EPYC).", "rev-vdW-DF2 relaxation of a crystal and its cell in VASP (172 atoms): 962 s on 16 vCPUs (AMD EPYC).", "single points on a crystal, up to r²SCAN+rVV10, in VASP (172 atoms): 904 s on 16 vCPUs (Intel Xeon).", "single points on a crystal, up to PBE0, in VASP (172 atoms): 8,645 s on 32 vCPUs (AMD EPYC).", "rev-vdW-DF2 single point on a molecule in its crystal's shape, in VASP (43 atoms): 120 s on 16 vCPUs (AMD EPYC).", "a search of a molecule's shapes, with the learned potential OrbMol-v2 (43 atoms): 406 s on 8 vCPUs (AMD EPYC).", "rev-vdW-DF2 relaxation of a molecule in VASP, 3 runs (43 atoms): 622 to 1,593 s each on 16 vCPUs (AMD EPYC).", "single points on a molecule, up to r²SCAN+rVV10, in VASP (43 atoms): 399 s on 16 vCPUs (AMD EPYC).", "single points on a molecule, up to PBE0, in VASP (43 atoms): 212 s on 16 vCPUs (AMD EPYC)."]}